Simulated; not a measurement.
{"formula": "Ba2Zn5Sn", "space_group": "Cmcm", "property": "electric field gradients and quadrupole couplings", "method": {"name": "r²SCAN", "program": "dft", "known_error": "In our tests on 74 crystals, none a known magnet or with a U, 83 quadrupole couplings lay typically 10% from the measured ones, but small ones can be far off, and in four salts with nearly degenerate d orbitals Fe's Mössbauer splittings were mostly 1.6 to 3 times too large."}, "notes": ["The gradients are for atoms at rest. Vzz is the tensor's principal value of largest size. A coupling is the size of eQVzz/h, for the isotope's tabulated quadrupole moment Q (Stone, IAEA, INDC(NDS)-0833, 2021). A site's number counts its element's sites in the structure's order.", "Spin–orbit coupling is left out, which can move the gradients at and beside Sn. In our tests it moved some heavy elements' by next to nothing, and Bi's in Bi₂Se₃ by over half.", "The gradients are those of the magnetic state, whose order, uneven filling of the orbitals or slight distortion can give a site a gradient or an asymmetry that the structure's symmetry forbids. Where it makes a site's atoms differ, the largest is given. An NQR line leaves out the hyperfine field of that order, which would split it."], "caution": "Some of these results are doubtful; see the notes after them.", "structure": {"cell": {"a": 4.888, "b": 17.349, "c": 9.409}, "sites": [["Ba", "4a", 0, 0, 0], ["Ba", "4c", 0, 0.2107, 0.25], ["Zn", "4c", 0, 0.4039, 0.25], ["Zn", "8f", 0, 0.1848, 0.6102], ["Zn", "8f", 0, 0.3461, 0.5059], ["Sn", "4c", 0, 0.5636, 0.25]], "relaxed_in": "r²SCAN", "starting_structure": "a guess, made by putting other elements into a structure that a learned potential had relaxed, and scaling its cell"}, "values": {"sites": {"Ba1": {"Vzz_1e21_V_per_m2": 8.22, "asymmetry": 0.58, "isotope": "137Ba", "quadrupole_coupling_size_MHz": 46.9, "highest_NQR_line_MHz": 24.8}, "Ba2": {"Vzz_1e21_V_per_m2": 3.46, "asymmetry": 0.04, "isotope": "137Ba", "quadrupole_coupling_size_MHz": 19.7, "highest_NQR_line_MHz": 9.87}, "Zn1": {"Vzz_1e21_V_per_m2": 3.78, "asymmetry": 0.13, "Vzz_axis": "along a", "isotope": "67Zn", "quadrupole_coupling_size_MHz": 11.1, "highest_NQR_line_MHz": 3.33}, "Zn2": {"Vzz_1e21_V_per_m2": 3.11, "asymmetry": 0.88, "Vzz_axis": "at 78° to its shortest bond (to Zn)", "isotope": "67Zn", "quadrupole_coupling_size_MHz": 9.16, "highest_NQR_line_MHz": 2.47}, "Zn3": {"Vzz_1e21_V_per_m2": 3.46, "asymmetry": 0.76, "Vzz_axis": "at 51° to its shortest bond (to Zn)", "isotope": "67Zn", "quadrupole_coupling_size_MHz": 10.2, "highest_NQR_line_MHz": 2.81}, "Sn": {"Vzz_1e21_V_per_m2": -9.88, "asymmetry": 0.27}}}, "ground_state": {"method": "r²SCAN", "program": "dft", "energy_above_hull_meV_per_atom": 114, "magnetic_order": "ferromagnetic", "kind_of_order_is_decided_in_this_method": false}, "notes_on_the_results": {"notes": ["At Ba1, Ba2 and Sn, a coarser mesh of k-points may change the gradient by up to a quarter, or by 0.04 × 10²¹ V/m² where it is small.", "Where the asymmetry is near 1, Vzz's sign and axis say little.", "The remaining notes are on the crystal's structure and ground state.", "The magnetic order is undecided, since no order with opposed spins was tried. DFT often gives a metal weak moments that the real one lacks, so this one's may not be real."]}, "run_times": {"this_property": ["r²SCAN single point with electric field gradients, 2 runs (16 atoms, spin-polarised): 44 s (240 k-points) and 91 s (540 k-points) on 16 vCPUs."]}}